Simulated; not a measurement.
{"formula": "YNiSi", "space_group": "P-6m2", "property": "optical response and colour of a metal", "method": {"name": "r²SCAN", "program": "dft", "known_error": "In our tests on 21 metals, its reflectance near 633 nm missed the measured one by 4 percentage points in the median, but by 19 to 28 in copper, TiN and AuAl₂, and in an earlier test by 38 in VN."}, "notes": ["The spectrum is that of independent particles, without local fields or spin–orbit coupling. The free electrons' damping isn't calculated, but taken as 0.1 eV. The transitions between bands are smeared by 0.1 eV, and their lifetimes, which would smooth peaks and dips, are left out.", "A reflectance is a flat surface's at normal incidence, and the colour is that of its mirror reflection in daylight. They and ε are means over polarisations. The film is free-standing and has that mean ε, and the sunlight is AM1.5G. The sphere is far smaller than the wavelength, and a value for a range is a mean over photon energy. The dip is the lowest clear local minimum from 390 to 750 nm, and its place is only rough.", "The lowest plasmon is taken as the first energy at which ε₁ rises through zero with an ε₂ under 2, or under 5 if that zero is sharp. The strongest peak of energy loss can lie far higher. Over 8 eV ε₁ often grazes zero, so the plasmon can be many eV wide, and another zero could have counted. Its energy hasn't been tested against measurement."], "caution": "The crystal's structure or ground state is in some doubt; see the notes after the results.", "values": {"unscreened_plasma_energy_of_free_electrons_eV": 5.2, "least_unscreened_plasma_energy_over_polarisations_eV": 3.51, "polarisation_of_plasmon_and_onset": "across c", "lowest_plasmon_eV": 15.78, "interband_onset_eV": null, "reflectance_percent": {"450 nm": 35, "550 nm": 62, "633 nm": 66, "650 nm": 66}, "permittivity_at_633_nm": {"ε1": -8.3, "ε2": 12}, "dip_in_reflectance": {"wavelength_nm": 400, "reflectance_percent": 20}, "interband_ε2": {"0.5 eV": 22, "0.75 eV": 39, "1 eV": 31, "1.25 eV": 19, "1.5 eV": 17, "2 eV": 11, "3 eV": 3.7, "5 eV": 7.9}, "plasmonic_quality_−ε1/ε2_at_633_nm": 0.71, "colour_CIELAB": {"L*": 82, "a*": -3, "b*": 26, "C*": 27}, "sunlight_absorbed_by_an_opaque_piece_percent": 38, "daylight_through_a_10_nm_film_percent": 48, "width_of_hyperbolic_range_eV": 0.25, "absorption_of_a_small_sphere_in_water_um2_per_um3": {"400 to 700 nm": 36, "700 to 1350 nm": 3.7}, "mean_interband_ε2_from_800_to_2500_nm": 27}, "structure": {"cell": {"a": 3.934, "c": 4.07}, "sites": [["Y", "1a", 0, 0, 0], ["Ni", "1d", "1/3", "2/3", 0.5], ["Si", "1f", "2/3", "1/3", 0.5]], "relaxed_in": "r²SCAN", "starting_structure": "a calculated one from the Alexandria database"}, "ground_state": {"method": "r²SCAN", "program": "dft", "energy_above_hull_meV_per_atom": 27, "magnetic_order": "none"}, "notes_on_the_results": {"notes": ["The free electrons' plasma energy is 5.20 eV (5.9 across c and 3.5 along c). The plasmon is given for light polarised across c, where the crystal conducts best. That polarisation's ε₁ first rises through zero at 2.93 eV, but with an ε₂ of 3.5 that is too damped to count as a plasmon. With such a loss a zero counts only if its width is under a fifth of its energy, and this one's width is 0.84 eV. The lowest zero that is sharp, or has little loss, is the plasmon at 15.78 eV.", "Up to 8 eV, the mean ε₂ of the transitions between bands has local peaks of 45 at 0.8 eV and 9.6 at 4.2 eV. For light polarised across c, the ε₂ of the transitions between bands is already over 1 at 0.3 eV, the lowest energy that is looked at, so no onset is given. A clear window, in which it stays under 1 just above the plasmon, is looked for only where the plasmon lies under 5 eV.", "At 633 nm, depending on the polarisation, it reflects 68% across c and 60% along c, a contrast of 9 points by the unrounded values.", "Between 0.5 and 5 eV, a small sphere of it in water absorbs with its most prominent peak at 2.54 eV, where its cross-section for each volume is 54 μm² per μm³ and ε is −2.9 + 4.1i for the polarisation that absorbs most. The sphere's plasmon needs ε₁ near −3.5 and a small ε₂.", "From 1.10 eV to 1.35 eV the crystal is hyperbolic: ε₁ is negative for one polarisation and positive for another, and in both larger in size than ε₂. The loss matters least at 1.27 eV, where ε is −32 + 23i across c and 20 + 14i along c. Its lower end is set by the positive ε₁, and just beyond it ε is 11 + 11i along c. Its upper end is set by the positive ε₁, and just beyond it ε is 22 + 22i along c.", "The remaining notes are on the crystal's structure and ground state.", "The crystal lies 27 meV per atom above another structure of this formula, one built by analogy with a form of CeNiSi, in space group I4_1md.", "Another structure of this formula, one from the Materials Project in space group Pnma, lies 19 meV per atom below the crystal."]}, "run_times": {"this_property": ["r²SCAN single point with independent-particle optics (3 atoms, 11×11×11 k-mesh, 45 bands, k·p interpolation between the k-points): 44 s on 4 vCPUs (Intel Xeon)."]}}